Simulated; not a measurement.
{"reaction": "BMe(NMe2)2 → BMe(NMe2) + NMe2", "what": "Loss of NMe2 from bis(dimethylamino)(methyl)borane as a radical, in the gas", "ligands": {"Me": "methyl", "NMe2": "dimethylamido"}, "about": "Each species is calculated as one uncharged molecule in vacuum, in its lowest form found, whatever its form in a real solid, liquid or vapour. Molecules are chosen to fill series, and some have never been made.", "series": ["Loss of NMe2 from MMe(NMe2)2 as a radical, in the gas", "Loss of X from BMeX2 as a radical, in the gas", "Loss of NMe2 from B(NMe2)2Z as a radical, in the gas", "Loss of NMe2 from B(NMe2)ₙMe₃₋ₙ as a radical, in the gas"], "method": {"program": "The DFT code, in Gaussian basis sets, with all electrons and scalar relativity (X2C).", "structures": "Shapes, conformers and spins were searched with the learned potential OrbMol-v2. The lowest few of each spin were then relaxed in PBE0-D3(BJ), which also gave the harmonic vibrations. That used x2c-TZVPPall on C and H, and the energies' basis on other atoms.", "energies": "Single points on those structures, each with a search for lower electronic states, in x2c-TZVPPall (quadruple zeta from K on) with added diffuse functions, and with no counterpoise correction. Open shells are unrestricted, and so is a singlet where that lowers it. Each species has the spin that is lowest in ωB97M-V, which is the main method. ωB97M(2) is a double hybrid.", "CCSD(T)": "On restricted Hartree–Fock orbitals, in x2c-TZVPPall, plus MP2's change on going to x2c-QZVPPall with added diffuse functions. Hf to Hg instead have cc-pwCVTZ-PP and cc-pwCVQZ-PP, with core potentials. The valence is correlated, with any shells just under it, and the rest is frozen. It isn't extrapolated to a complete basis.", "thermal_terms": "An ideal gas at 1 bar, of rigid rotors with PBE0-D3(BJ)'s unscaled harmonic vibrations. The entropy of modes under about 100 cm⁻¹ is damped by Grimme's formula. Only one conformer counts, so entropies and free energies of floppy molecules are rough. All the methods share these terms, and the spin–orbit shift.", "charges_and_bond_orders": "Intrinsic charges and spin populations come from the DFT code's own form of intrinsic atomic orbitals, and bond orders are Wiberg–Mayer indices in similar orbitals.", "spin_orbit_coupling": "Only degenerate radicals' first-order lowering is counted, from their PBE0 orbitals, or for a free atom from the DFT code's built-in PBE atom."}, "check_against_measurements": "This reaction counts as unchecked, as the check had too few cases like it. On 36 measured main-group bond enthalpies (nearly all to H, halogens or alkyls, and none of them to Ga or In), ωB97M-V is off by a mean of 10 kJ/mol (3.1%), and passes the marks that were set beforehand.", "check_of_the_search": "Of 139 random reactions that were searched again, with 2.5 times the effort and other random starts, 0 of 263 species and 2 of 32 saddles came out over 4 kJ/mol lower. The largest fall in a barrier was 41 kJ/mol (13%). The reaction enthalpies moved by a mean of 0.1 kJ/mol (0.04%). That leaves out 1 whose repeat hadn't ended.", "products_less_reactants": {"enthalpy_at_298_K_kJ_per_mol": {"ωB97M-V": 460.0, "PBE0-D3(BJ)": 434.9, "r²SCAN-D4": 414.8, "ωB97M(2)": 460.0, "CCSD(T)": 455.2}, "agreement": "The 5 values agree on its sign. They span 45 kJ/mol, or 10% of ωB97M-V's.", "its_parts_kJ_per_mol": {"ωB97M-V electronic energy": 477.9, "spin–orbit shift": 0.0, "PBE0-D3(BJ) zero-point energy": -22.5, "heating to 298 K": 4.6}, "PBE0-D3(BJ)_entropy_at_298_K_J_per_mol_K": 200, "ωB97M-V_Gibbs_energy_at_1_bar_kJ_per_mol": {"298 K": 400, "500 K": 360, "700 K": 321}, "D3(BJ)_dispersion's_part_of_PBE0's_value_kJ_per_mol": 14.2}, "the_broken_bond_in_PBE0-D3(BJ)": {"ligand": "NMe2", "distances_Å": {"B–N": 1.43}, "bond_order": 1.18, "relaxed_force_constant_N_per_m": 534, "ligand's_intrinsic_charge_e": -0.09, "ligand's_Bader_charge_e": -0.74, "electronic_energy_to_part_the_unrelaxed_fragments_kJ_per_mol": 476, "their_relaxation_afterwards_kJ_per_mol": {"the rest": -21, "the ligand": -2}}, "ceilings_on_the_rate": {"method": "A rough ceiling, as no path was searched: the equilibrium constant, times the rate at which the two products would rejoin if every collision of hard spheres 5 Å across did so, and at most kT/h. A barrier to rejoining, a change of spin or the need to line up makes the real rate lower, perhaps by powers of ten. It's the forward rate alone, in the high-pressure limit, so a small molecule at a reactor's pressure can be far slower, and a surface far faster. The rates aren't checked against measurements, and an error of 10 kJ/mol changes one 8-fold at 300 °C. The methods share their entropies, whose error can be tenfold too, and isn't in the spread.", "200 °C": {"log10_of_the_rate_per_s": {"ωB97M-V": -30.5, "PBE0-D3(BJ)": -27.7, "r²SCAN-D4": -25.5, "ωB97M(2)": -30.5, "CCSD(T)": -30.0}, "spread_across_methods_in_powers_of_ten": 5.0, "in_ωB97M-V": {"set_by": "the products' parting", "ΔH_kJ_per_mol": 460, "log10_of_the_prefactor_of_exp(−ΔH/RT)_per_s": 20.3}}, "300 °C": {"log10_of_the_rate_per_s": {"ωB97M-V": -21.7, "PBE0-D3(BJ)": -19.4, "r²SCAN-D4": -17.6, "ωB97M(2)": -21.7, "CCSD(T)": -21.2}, "spread_across_methods_in_powers_of_ten": 4.1, "in_ωB97M-V": {"set_by": "the products' parting", "ΔH_kJ_per_mol": 459, "log10_of_the_prefactor_of_exp(−ΔH/RT)_per_s": 20.2}}, "400 °C": {"log10_of_the_rate_per_s": {"ωB97M-V": -15.5, "PBE0-D3(BJ)": -13.6, "r²SCAN-D4": -12.0, "ωB97M(2)": -15.5, "CCSD(T)": -15.1}, "spread_across_methods_in_powers_of_ten": 3.5, "in_ωB97M-V": {"set_by": "the products' parting", "ΔH_kJ_per_mol": 458, "log10_of_the_prefactor_of_exp(−ΔH/RT)_per_s": 20.1}}}, "species": [{"species": "BMe(NMe2)2", "name": "bis(dimethylamino)(methyl)borane", "formula": "C5H15BN2", "spin": "singlet", "starts_relaxed": {"by the learned potential": 32, "by DFT, until clearly higher": 1}, "in_PBE0-D3(BJ)": {"bonds_to_the_centre": [{"ligand": "Me", "count": 1, "distances_Å": {"B–C": 1.588}, "bond_order": 0.98, "relaxed_force_constant_N_per_m": 347, "ligand's_intrinsic_charge_e": -0.16}, {"ligand": "NMe2", "count": 2, "distances_Å": {"B–N": 1.428}, "bond_order": 1.19, "relaxed_force_constant_N_per_m": 536, "ligand's_intrinsic_charge_e": -0.09}], "angles_degrees": {"C–B–N": [119, 121], "N–B–N": [121]}, "centre's_charge_e": {"intrinsic": 0.34, "Bader": 2.14}, "dipole_moment_D": 0.63, "highest_filled_level_eV": -5.77, "orbital_gap_eV": 5.55, "zero_point_energy_kJ_per_mol": 545.9, "entropy_at_298_K_J_per_mol_K": 422, "strongest_harmonic_infrared_bands_[cm⁻¹,km/mol]": [[1414, 96], [1428, 163], [1558, 233], [2989, 337], [3026, 173]], "atoms_Å": "B 0.000 0.000 0.000; C -0.443 0.963 1.181; H -1.301 0.531 1.707; H 0.325 1.115 1.939; H -0.763 1.947 0.827; C -0.415 -0.543 -2.449; N -0.849 -0.123 -1.141; C -2.214 0.336 -1.151; H -0.861 -1.498 -2.760; H 0.667 -0.639 -2.486; H -0.707 0.206 -3.196; H -2.535 0.632 -0.156; H -2.891 -0.454 -1.500; H -2.347 1.195 -1.823; C 2.310 -0.411 0.952; N 1.210 -0.757 0.090; C 1.412 -2.040 -0.536; H 2.194 0.593 1.355; H 3.255 -0.433 0.396; H 2.411 -1.112 1.792; H 2.200 -2.021 -1.302; H 0.493 -2.398 -0.994; H 1.715 -2.777 0.218"}}, {"species": "BMe(NMe2)", "name": "(dimethylamido)(methyl)boron", "formula": "C3H9BN", "spin": "doublet", "⟨S²⟩_in_ωB97M-V": 0.753, "starts_relaxed": {"by the learned potential": 24, "by DFT, until clearly higher": 1}, "in_PBE0-D3(BJ)": {"bonds_to_the_centre": [{"ligand": "Me", "count": 1, "distances_Å": {"B–C": 1.563}, "bond_order": 1.05, "relaxed_force_constant_N_per_m": 367, "ligand's_intrinsic_charge_e": -0.14}, {"ligand": "NMe2", "count": 1, "distances_Å": {"B–N": 1.381}, "bond_order": 1.41, "relaxed_force_constant_N_per_m": 672, "ligand's_intrinsic_charge_e": 0.0}], "angles_degrees": {"C–B–N": [128]}, "centre's_charge_e": {"intrinsic": 0.14, "Bader": 1.43}, "centre's_intrinsic_spin_population": 0.95, "dipole_moment_D": 1.92, "highest_filled_level_eV": -4.85, "orbital_gap_eV": 4.21, "zero_point_energy_kJ_per_mol": 320.6, "entropy_at_298_K_J_per_mol_K": 343, "strongest_harmonic_infrared_bands_[cm⁻¹,km/mol]": [[1182, 46], [1449, 42], [1570, 116], [3018, 136], [3066, 65]], "atoms_Å": "B 0.000 0.000 0.000; C -0.996 0.791 -0.908; H -1.124 1.816 -0.540; H -1.988 0.323 -0.908; H -0.666 0.858 -1.945; C 0.860 -1.052 2.079; N -0.137 -0.310 1.338; C -1.281 0.070 2.144; H 1.687 -1.305 1.419; H 0.435 -1.976 2.486; H 1.243 -0.460 2.917; H -0.972 0.700 2.984; H -2.000 0.623 1.542; H -1.777 -0.815 2.555"}}, {"species": "NMe2", "name": "dimethylaminyl radical", "formula": "C2H6N", "smiles": "C[N]C", "spin": "doublet", "⟨S²⟩_in_ωB97M-V": 0.754}], "run_times": ["search over shapes, conformers and spins, with the learned potential OrbMol-v2, 3 runs (9 to 23 atoms): 11 to 110 s each on 4 vCPUs (AMD EPYC).", "PBE0-D3(BJ) relaxations and vibrations, in the DFT code (23 atoms): 125 s on 8 vCPUs (AMD EPYC).", "single points in four functionals, with PBE0's charges and bond orders, in the DFT code (23 atoms): 113 s on 8 vCPUs (AMD EPYC).", "PBE0-D3(BJ) relaxations and vibrations, in the DFT code, 2 runs (9 to 14 atoms): 16 to 104 s each on 4 vCPUs (AMD EPYC).", "single points in four functionals, with PBE0's charges and bond orders, in the DFT code, 2 runs (9 to 14 atoms): 31 to 65 s each on 4 vCPUs (AMD EPYC).", "CCSD(T) in a triple-zeta basis, and MP2 in a quadruple-zeta one, in the DFT code (23 atoms): 319 s on 32 vCPUs (AMD EPYC).", "CCSD(T) in a triple-zeta basis, and MP2 in a quadruple-zeta one, in the DFT code (14 atoms): 163 s on 16 vCPUs (AMD EPYC).", "CCSD(T) in a triple-zeta basis, and MP2 in a quadruple-zeta one, in the DFT code (9 atoms): 28 s on 8 vCPUs (AMD EPYC).", "PBE0-D3(BJ) single points of the two unrelaxed fragments, in the DFT code (14 atoms): 7 s on 4 vCPUs (AMD EPYC)."]}